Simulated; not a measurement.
{"formula": "SrAgCu2F8", "space_group": "I-4", "property": "Bader charges", "method": {"name": "r²SCAN+U (U = 3 eV on Cu), with Bader's analysis of the density", "program": "our DFT code", "known_error": "In our tests on over 100 crystals, our DFT code's and VASP's mean charges of an element differed by 0.01 e in the median, and by about 0.3 e at most, in perchlorates, where our DFT code's match a calculation with all the electrons."}, "notes": ["Sites are numbered by element in the order of the structure's list, and are given only where an element's atoms differ by 0.05 e or more.", "A Bader charge is not an oxidation state: in a salt it's usually smaller, and in an alloy it also counts how the atoms share the space.", "Our own script averages the atoms' charges, and gives any maximum of the density on a bond between two like atoms of a non-metal or metalloid to those atoms.", "The remaining notes are on the crystal's structure and ground state.", "r²SCAN+U can choose the wrong magnetic order, or give one to a crystal that really has none.", "Where Cu is beyond divalent, the gap and the moments can be false: r²SCAN with a U gave both to LaCuO₃, whose films are paramagnetic metals (Wang et al., arXiv:2504.07369, 2025)."], "caution": "The crystal's structure or ground state is in some doubt; see the notes after the results.", "structure": {"cell": {"a": 5.506, "c": 10.65}, "sites": [["Ag", "2a", 0, 0, 0], ["Sr", "2c", 0, 0.5, 0.25], ["Cu", "2b", 0, 0, 0.5], ["Cu", "2d", 0, 0.5, 0.75], ["F", "8g", 0.1346, 0.2036, 0.8], ["F", "8g", 0.1663, 0.7095, 0.4577]], "relaxed_in": "r²SCAN+U (U = 3 eV on Cu)", "starting_structure": "a calculated one from the Alexandria database"}, "values": {"mean_charges_e": {"Ag": 1.33, "Sr": 1.73, "Cu": 1.41, "F": -0.73}, "charges_of_unlike_sites_e": {"F1": -0.77, "F2": -0.7}, "mean_basin_volumes_Å3": {"Ag": 14.2, "Sr": 15.9, "Cu": 11.6, "F": 13.5}}, "ground_state": {"method": "r²SCAN+U", "program": "our DFT code", "energy_above_hull_meV_per_atom": 115, "magnetic_order": "ferrimagnetic", "kind_of_order_is_decided_in_this_method": false}, "notes_on_the_results": {"notes": ["The remaining notes are on the crystal's structure and ground state.", "The magnetic order is undecided, since the lowest states are too close to rank with confidence.", "The crystal has moments on Ag, which has no U, and in our tests on such compounds the gap in r²SCAN+U was typically a third of HSE06's."]}, "run_times": {"this_property": ["Our DFT code, r²SCAN+U single point with Bader charges (12 atoms, 256 k-points, spin-polarised): 1.9 min on 4 vCPUs (AMD EPYC)."]}}